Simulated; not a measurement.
{"formula": "SmIr2Si2", "space_group": "I4/mmm", "property": "phonon spectrum", "method": {"name": "harmonic phonons by finite displacements in r²SCAN", "program": "Our DFT code for the forces and phonopy 4.13 for the interpolation, with our own scripts for the force constants and sums", "known_error": "In our tests on crystals that r²SCAN makes metals without moments, the entropy at 298 K was typically 2% from the measured one and at worst 13% too low (13 crystals), the highest optical frequency at Γ, without any longitudinal shift, typically 4% and at worst 14% (14), and the zone's boundary wasn't tested."}, "notes": ["The force constants are from frozen waves at 10 distinct wavevectors, on a superlattice that is at least 11 Å across.", "The electrons are smeared by 0.15 eV, which weakens any anomaly that comes from the Fermi surface.", "The sums over the modes are given whether or not the crystal survives to each temperature, and leave out anharmonicity, thermal expansion and the electrons' part.", "The sums also lack the part of the 4f electrons that are held in the core.", "The k-points can move a metal's low modes far: in our tests a denser mesh raised one by half in one metal, and made a large imaginary one real in another.", "An instability that the Fermi surface causes between the calculated wavevectors could be missed, as could a weak one to a uniform strain.", "The Debye temperature is that of a Debye spectrum with the same mean frequency, and can lie far from the usual one, which rests on the sound waves.", "The dispersion's lines are in the reciprocal axes of the conventional cell, and run from Γ up to the wave that doubles the primitive cell. A point with * is interpolated, which is least sure for the lowest branches, and can make a real mode imaginary.", "Wavevectors q are in the reciprocal axes of the conventional cell.", "Our tests of these vibrations against measurement had no crystal with a partly filled 4f shell in the core.", "The values leave out spin–orbit coupling.", "The remaining notes are on the crystal's structure and ground state.", "Sm is calculated as trivalent, with its 4f electrons held in the core, so their moment and levels are left out. Its PAW file is pslibrary's, regenerated with an added f projector that was set by agreement with VASP.", "The ground state's values with spin–orbit coupling are our DFT code's without it, plus the changes that VASP finds in r²SCAN, since our DFT code can't add it with our PAW files that hold 4f electrons in the core."], "caution": "The crystal's structure or ground state is in some doubt; see the notes after the results.", "values": {"has_imaginary_modes": false, "highest_frequency_cm-1": 454, "optical_frequencies_at_gamma_cm-1": [107, 107, 114, 138, 176, 176, 334, 347, 347, 362, 362, 454], "frequencies_at_zone_boundary_cm-1": {"q = (0, 0, 1)": [79, 79, 98, 98, 110, 118, 130, 169, 169, 345, 348, 348, 353, 353, 387], "q = (1/2, 1/2, 0)": [94, 104, 104, 104, 106, 137, 138, 154, 170, 327, 350, 364, 377, 397, 404], "q = (1/2, 0, 1/2)": [98, 102, 110, 112, 129, 129, 140, 159, 164, 327, 347, 359, 368, 375, 402]}, "dispersion_cm-1": {"(ζ, 0, 0)": {"ζ = 0": [0, 0, 0, 107, 107, 114, 138, 176, 176, 334, 347, 347, 362, 362, 454], "ζ = 1/4*": [62, 64, 98, 110, 119, 125, 129, 166, 178, 328, 348, 354, 361, 375, 424], "ζ = 1/2": [97, 105, 107, 112, 128, 135, 137, 160, 164, 326, 345, 359, 361, 390, 394], "ζ = 3/4*": [89, 99, 101, 105, 119, 123, 127, 160, 175, 346, 349, 354, 356, 367, 383], "ζ = 1": [79, 79, 98, 98, 110, 118, 130, 169, 169, 345, 348, 348, 353, 353, 387]}, "(ζ, ζ, 0)": {"ζ = 0": [0, 0, 0, 107, 107, 114, 138, 176, 176, 334, 347, 347, 362, 362, 454], "ζ = 1/8*": [42, 45, 76, 108, 116, 118, 133, 174, 176, 330, 347, 353, 366, 367, 436], "ζ = 1/4": [78, 81, 106, 119, 121, 123, 137, 165, 168, 325, 348, 366, 368, 379, 405], "ζ = 3/8*": [98, 100, 101, 112, 112, 131, 149, 156, 162, 325, 350, 366, 373, 396, 396], "ζ = 1/2": [94, 104, 104, 104, 106, 137, 138, 154, 170, 327, 350, 364, 377, 397, 404]}, "(0, 0, ζ)": {"ζ = 0": [0, 0, 0, 107, 107, 114, 138, 176, 176, 334, 347, 347, 362, 362, 454], "ζ = 1/4*": [26, 26, 40, 107, 107, 116, 136, 176, 176, 334, 347, 347, 362, 362, 447], "ζ = 1/2": [50, 50, 75, 105, 105, 122, 130, 174, 174, 335, 348, 348, 359, 359, 428], "ζ = 3/4*": [69, 69, 100, 101, 101, 123, 127, 171, 171, 340, 348, 348, 355, 355, 402], "ζ = 1": [79, 79, 98, 98, 110, 118, 130, 169, 169, 345, 348, 348, 353, 353, 387]}}, "density_of_states": {"bin_width_cm-1": 25, "percent_of_modes": [0, 1, 2, 9, 25, 10, 13, 1, 0, 0, 0, 0, 1, 11, 17, 7, 4, 0, 0]}, "mean_frequency_cm-1": 219, "mean_frequency_by_element_cm-1": {"Sm": 112, "Ir": 142, "Si": 350}, "debye_temperature_of_the_mean_frequency_K": 420, "widest_gap_cm-1": 146, "branch_groups": [{"branches": 9, "range_cm-1": [0, 178], "kinetic_energy_percent": {"Ir": 63, "Sm": 33}}, {"branches": 6, "range_cm-1": [324, 454], "kinetic_energy_percent": {"Si": 94}}], "zero_point_energy_meV_per_atom": 40.7, "vibrational_free_energy_meV_per_atom": {"50 K": 40, "100 K": 37, "200 K": 22, "298 K": -4, "600 K": -123, "1000 K": -340}, "vibrational_entropy_J_per_K_mol_atoms": {"50 K": 2.6, "100 K": 9.2, "200 K": 20.7, "298 K": 29.1, "600 K": 45.5, "1000 K": 58.0}, "isochoric_heat_capacity_J_per_K_mol_atoms": {"50 K": 6.1, "100 K": 13.1, "200 K": 19.8, "298 K": 22.3, "600 K": 24.2, "1000 K": 24.7}, "isochoric_specific_heat_at_298_K_J_per_g_K": 0.188, "mean_on_site_force_constant_N_per_m": {"Sm": 117, "Ir": 270, "Si": 209}, "rms_displacement_along_one_axis_at_298_K_Å": {"Sm": 0.067, "Ir": 0.055, "Si": 0.062}, "rms_displacement_along_one_axis_at_0_K_Å": {"Sm": 0.032, "Ir": 0.027, "Si": 0.043}, "rms_displacement_by_axis_at_298_K_Å": {"Sm": {"c": 0.065, "perpendicular to c": 0.068}, "Ir": {"c": 0.063, "perpendicular to c": 0.05}, "Si": {"c": 0.063, "perpendicular to c": 0.062}}}, "structure": {"cell": {"a": 4.084, "c": 10.049}, "sites": [["Sm", "2a", 0, 0, 0], ["Ir", "4d", 0, 0.5, 0.25], ["Si", "4e", 0, 0, 0.3759]], "relaxed_in": "r²SCAN", "starting_structure": "a calculated one from the Materials Project"}, "ground_state": {"method": "r²SCAN", "program": "our DFT code", "energy_above_hull_meV_per_atom": 0, "magnetic_order_without_4f_moments": "none"}, "notes_on_the_results": {"notes": ["The zone's boundary is listed only where a wave doubles the cell. The softest mode there has 93% of its kinetic energy on Ir, and moves the atoms mostly perpendicular to c. Ir moves furthest.", "The remaining notes are on the crystal's structure and ground state.", "Learned potentials relaxed some other structures of this formula and put them higher, and DFT didn't calculate them, so one may still be lower."]}, "run_times": {"this_property": ["Our DFT code, r²SCAN single point (5 atoms, 1,152 k-points): 20 s on 4 vCPUs (Intel Xeon).", "Our DFT code, r²SCAN single point, 35 runs: from 10 s (5 atoms, 1,152 k-points) to 2.4 min (20 atoms, 288 k-points) on 16 vCPUs, summing to 41 min.", "phonopy, phonon spectrum and thermal properties from given force constants (5 atoms): 3 s on 4 vCPUs (AMD EPYC).", "phonopy, phonon density of states from given force constants (5 atoms): 2 s on 4 vCPUs (AMD EPYC).", "phonopy, phonon dispersion from given force constants (5 atoms): 2 s on 4 vCPUs (AMD EPYC).", "Together these used 11 vCPU-hours."]}}